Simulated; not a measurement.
{"material": "amorphous La₅₂Al₄₈ oxynitride with 18% N", "family": "amorphous high-κ oxides", "design": {"base": "Al", "second": "La", "second_percent": 52, "third": null, "third_percent": 0, "fourth": null, "fourth_percent": 0, "nitrogen": 18}, "nominal_atomic_percent": {"Al": 20.2, "La": 21.88, "N": 10.42, "O": 47.49}, "method": "One cell of this glass, which learned potentials quenched from the melt and DFT then relaxed. One cell's values scatter about the glass's. Springs kept the hot anions from pairing. So fast a quench leaves more disorder than a real glass has, and the composition may really crystallise or unmix. VASP then calculated the cells in r²SCAN+rVV10 at one k-point, without spin. A learned potential proposes how the ions follow a strain or a field, and directions in which it slides are pinned. That can leave one cell's modulus a fifth too high. The moduli are Voigt's averages, an upper bound. Neighbours are counted within 1.32 times the cation's usual distance to its three nearest anions, and their means are over the cations. The mean bond length averages each kind of bond's median. The formation energy is from the elements' crystals and molecules, with no correction. The electrons' responses are plain r²SCAN's. The spectrum is of independent electrons on a finer mesh, with the empty bands raised by HSE06's shift. Tauc's line is fitted where α is 30,000 to 200,000 per cm, and no gap is given where it ends well below the cells' lowest transitions. The index is at 633 nm, from ε∞ in a finite field, with that spectrum's dispersion.", "check_against_measurements": {"summary": "Against measurements on dense films and bulk glasses of oxides and oxynitrides, this method's mean error, and its root-mean-square error in a change, were: density 1% low and 5% (45 cases); Young's modulus 18% low and 21% (29 cases); index 1% high and 3% (34 cases); dielectric constant κ 3% low and 37% (76 cases); Tauc gap 13% low and 23% (31 cases, and 1 with no value). Over amorphous materials of all sorts, they were 1% high and 2% for 50 bond lengths, and 1% high and 13% for 53 coordination numbers. No formation energy or thermal conductivity was compared.", "properties": {"density": {"bar": "met", "least_change_taken_as_resolved": "12%"}, "Young's modulus": {"bar": "missed, with an error in a change of 21% (23% among films), against a bar of 11% and 64% for predicting no change", "least_change_taken_as_resolved": "26%"}, "refractive index": {"bar": "missed, with an error in a change of 4.1% among films, against a bar of 3.5% and 19% for predicting no change", "least_change_taken_as_resolved": "7%"}, "dielectric constant κ": {"bar": "missed, with an error in a change of 37% (45% among films), against a bar of 15% and 90% for predicting no change", "least_change_taken_as_resolved": "57%"}, "Tauc gap": {"bar": "missed, with an error in a change of 23%, against a bar of 9% and 39% for predicting no change", "least_change_taken_as_resolved": "26%"}, "mean bond length": {"bar": "missed, with an error in a change of 2.7% among films, against a bar of 2% and 22% for predicting no change", "least_change_taken_as_resolved": "4%"}, "mean coordination number": {"bar": "missed, with an error in a change of 13% (15% among films), against a bar of 10% and 69% for predicting no change", "least_change_taken_as_resolved": "17%"}}}, "known_limit": "In the comparison with measurements, five of nine films with much La or Zr had a calculated κ of 1.6 to 1.8 times the measured one, though two of LaLuO₃ had a third too little. So a rise in κ that comes from adding either may not be real.", "atoms_in_the_cell": {"Al": 21, "La": 22, "N": 11, "O": 48}, "density_g_per_cm3": 5.01, "youngs_modulus_gpa": 104.039, "mean_coordination": 5.302, "mean_bond_length_angstrom": 2.234, "formation_energy_ev_per_atom": -3.086, "static_dielectric_constant": 18.035, "refractive_index": 2.003, "tauc_gap_ev": 3.902, "bulk_modulus_gpa": 97.868, "shear_modulus_gpa": 39.325, "electronic_dielectric_constant": 3.876, "hse06_gap_between_levels_at_gamma_ev": 3.791, "failures": [], "structure_from_the_learned_potential": {"cubic_cell_side_angstrom": 11.472, "positions_angstrom": {"Al": [[7.003, 9.881, 1.24], [1.228, 10.108, 3.781], [6.198, 4.065, 8.01], [9.878, 8.622, 3.035], [3.551, 5.088, 2.111], [1.192, 1.627, 2.978], [1.553, 2.079, 11.036], [4.694, 3.096, 10.793], [11.031, 11.446, 9.317], [9.302, 3.395, 8.343], [2.061, 8.999, 6.314], [6.119, 6.654, 9.439], [7.727, 4.377, 10.62], [8.889, 6.181, 8.381], [3.382, 0.178, 5.039], [6.283, 0.308, 3.682], [2.58, 8.408, 0.911], [10.82, 4.279, 10.209], [6.941, 6.916, 1.035], [4.128, 6.133, 10.972], [0.891, 4.01, 4.388]], "La": [[7.641, 6.54, 4.681], [4.886, 9.468, 10.417], [3.817, 3.31, 4.793], [0.428, 10.566, 0.721], [4.031, 6.729, 6.856], [6.639, 3.587, 2.225], [4.645, 8.487, 3.462], [10.071, 4.333, 2.375], [8.297, 0.975, 6.803], [1.48, 8.266, 9.247], [9.989, 9.208, 6.153], [8.278, 1.362, 11.184], [9.455, 0.572, 3.31], [3.75, 0.492, 1.573], [1.141, 6.889, 3.191], [0.06, 5.884, 6.736], [10.136, 7.393, 0.175], [2.733, 4.001, 8.552], [0.505, 1.315, 6.137], [5.779, 9.766, 6.775], [3.192, 0.291, 8.55], [8.324, 9.577, 9.508]], "N": [[1.924, 10.542, 5.373], [2.18, 4.622, 3.257], [5.007, 10.806, 4.611], [4.041, 4.547, 0.365], [3.206, 9.018, 7.82], [11.357, 2.588, 3.816], [10.301, 4.974, 8.503], [2.858, 1.353, 3.699], [3.357, 1.761, 10.631], [9.191, 3.297, 10.234], [7.271, 5.34, 9.035]], "O": [[7.822, 8.392, 0.646], [0.265, 0.881, 10.635], [10.88, 5.236, 0.201], [6.424, 7.105, 2.673], [7.4, 10.857, 2.617], [3.339, 1.321, 6.509], [0.96, 3.478, 10.084], [6.247, 8.239, 8.761], [4.965, 3.306, 9.036], [9.189, 7.481, 9.499], [8.835, 2.285, 1.766], [0.785, 0.022, 8.084], [10.198, 2.266, 7.33], [7.503, 1.174, 4.628], [5.739, 6.965, 11.181], [5.215, 9.641, 1.365], [0.403, 11.452, 2.988], [1.529, 1.671, 1.266], [4.48, 5.976, 9.197], [5.662, 7.722, 5.522], [8.177, 4.624, 3.561], [9.925, 9.829, 1.753], [2.355, 9.447, 2.516], [3.151, 7.581, 10.876], [7.032, 10.753, 11.156], [5.11, 4.57, 6.678], [11.391, 8.905, 3.992], [2.7, 10.029, 11.37], [10.957, 9.764, 10.019], [8.71, 8.616, 4.328], [9.284, 0.289, 9.226], [10.091, 6.966, 2.462], [0.839, 8.09, 0.755], [3.281, 6.955, 1.94], [5.328, 10.995, 8.695], [2.581, 7.649, 5.175], [9.091, 6.816, 6.723], [7.647, 3.107, 7.639], [0.528, 8.3, 7.02], [1.937, 6.068, 8.169], [7.827, 5.422, 0.603], [5.591, 1.493, 2.51], [10.078, 0.021, 5.54], [1.621, 3.825, 6.069], [11.246, 5.391, 4.479], [4.895, 4.643, 3.223], [6.516, 3.082, 11.205], [8.057, 10.069, 7.216]]}}, "structure_relaxed_by_dft": {"cubic_cell_side_angstrom": 11.463, "positions_angstrom": {"Al": [[7.004, 9.871, 1.213], [1.222, 10.096, 3.79], [6.178, 4.051, 7.999], [9.875, 8.61, 3.027], [3.538, 5.065, 2.106], [1.181, 1.631, 2.981], [1.544, 2.067, 11.042], [4.685, 3.081, 10.774], [11.043, 11.459, 9.319], [9.298, 3.394, 8.328], [2.052, 9.024, 6.341], [6.112, 6.638, 9.432], [7.717, 4.357, 10.604], [8.875, 6.18, 8.367], [3.381, 0.172, 5.018], [6.274, 0.273, 3.667], [2.572, 8.399, 0.898], [10.807, 4.262, 10.21], [6.937, 6.909, 1.022], [4.121, 6.118, 10.978], [0.898, 4.013, 4.404]], "La": [[7.61, 6.53, 4.667], [4.857, 9.432, 10.373], [3.838, 3.307, 4.813], [0.429, 10.578, 0.734], [4.026, 6.759, 6.901], [6.629, 3.58, 2.197], [4.626, 8.483, 3.453], [10.072, 4.324, 2.393], [8.314, 0.973, 6.817], [1.458, 8.314, 9.275], [9.946, 9.173, 6.145], [8.36, 1.347, 11.176], [9.442, 0.552, 3.329], [3.739, 0.471, 1.601], [1.154, 6.888, 3.205], [0.055, 5.915, 6.741], [10.132, 7.38, 0.162], [2.692, 4.014, 8.545], [0.522, 1.3, 6.118], [5.768, 9.78, 6.741], [3.26, 0.35, 8.546], [8.304, 9.584, 9.471]], "N": [[1.921, 10.552, 5.38], [2.169, 4.633, 3.261], [4.964, 10.764, 4.543], [4.039, 4.526, 0.366], [3.217, 9.048, 7.837], [11.352, 2.589, 3.84], [10.294, 4.98, 8.511], [2.833, 1.364, 3.715], [3.348, 1.745, 10.651], [9.183, 3.295, 10.211], [7.266, 5.325, 9.016]], "O": [[7.824, 8.38, 0.626], [0.183, 0.922, 10.676], [10.861, 5.213, 0.214], [6.406, 7.1, 2.657], [7.389, 10.829, 2.603], [3.436, 1.306, 6.477], [0.96, 3.465, 10.087], [6.219, 8.206, 8.711], [4.923, 3.281, 9.004], [9.204, 7.494, 9.458], [8.864, 2.272, 1.78], [0.851, 0.085, 8.133], [10.208, 2.277, 7.321], [7.475, 1.093, 4.664], [5.731, 6.962, 11.165], [5.21, 9.636, 1.325], [0.407, 11.446, 3.007], [1.51, 1.654, 1.274], [4.479, 5.949, 9.2], [5.642, 7.735, 5.509], [8.148, 4.613, 3.557], [9.922, 9.836, 1.763], [2.337, 9.44, 2.503], [3.153, 7.57, 10.858], [7.082, 10.756, 11.136], [5.124, 4.594, 6.659], [11.378, 8.895, 3.995], [2.689, 10.015, 11.339], [10.969, 9.782, 10.011], [8.694, 8.61, 4.306], [9.297, 0.277, 9.171], [10.092, 6.956, 2.46], [0.832, 8.099, 0.703], [3.267, 6.939, 1.92], [5.385, 10.989, 8.691], [2.559, 7.667, 5.203], [9.064, 6.798, 6.7], [7.631, 3.09, 7.649], [0.51, 8.336, 7.04], [1.928, 6.091, 8.18], [7.82, 5.416, 0.587], [5.579, 1.489, 2.534], [10.086, 0.0, 5.559], [1.636, 3.814, 6.081], [11.254, 5.398, 4.496], [4.883, 4.612, 3.21], [6.51, 3.061, 11.169], [8.034, 10.062, 7.194]]}}, "run_times": ["melt and quench on the learned potential PET-MAD-S 1.6, 6 runs (100 to 102 atoms): 3,734 to 7,761 s each on 4 vCPUs (AMD EPYC, Intel Xeon).", "r²SCAN+rVV10 relaxation in VASP, 6 runs (100 to 102 atoms): 597 to 1,744 s each on 16 vCPUs (AMD EPYC, Intel Xeon).", "r²SCAN response to a field in VASP, 4 runs (100 to 102 atoms): 1,544 to 4,861 s each on 16 vCPUs (AMD EPYC, Intel Xeon).", "r²SCAN+rVV10 force constants in VASP, 4 runs (100 to 102 atoms): 833 to 1,119 s each on 16 vCPUs (AMD EPYC, Intel Xeon).", "r²SCAN+rVV10 elastic constants in VASP, 6 runs (100 to 102 atoms): 1,196 to 3,142 s each on 16 vCPUs (AMD EPYC, Intel Xeon).", "HSE06 levels in VASP, 4 runs (100 to 102 atoms): 261 to 314 s each on 16 vCPUs (AMD EPYC, Intel Xeon).", "r²SCAN optical spectrum in VASP, 4 runs (100 to 102 atoms): 803 to 1,522 s each on 16 vCPUs (AMD EPYC, Intel Xeon)."]}